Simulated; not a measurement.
{"material": "amorphous SiO₂/largely crystalline HfO₂ with an oxide layer of 50% Al and 50% Ta", "family": "dipole layers between amorphous silica and largely crystalline hafnia", "design": {"dopant": "Ta", "codopant": "Al", "share": 50}, "added_cations_1e14_per_cm2": {"Al": 3.63, "Ta": 3.63}, "method": "Learned potentials made this structure. NEP89 quenched the two films, and PET-MAD relaxed them, and then, with every mass set to 25 u, melted the middle of the stack at 5000 K, held it at 3200 K for 4.5 ps, cooled it to 1400 K in 9 ps and then to 100 K, and relaxed it. r²SCAN at 500 eV (PAW, Γ point, dipole correction) then relaxed it for up to 12 steps, towards 0.12 eV/Å. Atoms tagged 0 stayed where the potentials put them, and those tagged 2 moved as one body. The undoped stacks' and crystalline oxides' values were calculated beforehand in the DFT code, with the same PAW files. A threshold shift is the vacuum step of a blank, which is the same stack with a layer of HfO₂, less this stack's.", "check_against_measurements": "This method missed its check: for six elements, differences between mean shifts were 0.32 V off, where 0.25 was allowed and predicting no change gives 0.44. That supports a large change's direction, and not its size. The other quantities are unchecked. Measured with Al alone, in other stacks: +40 mV for each 10¹⁴/cm² (Suarez-Segovia et al., IEEE Electron Device Letters), and +0.12 V for 0.56 nm of its oxide (Zheng et al., IEEE Transactions on Electron Devices, 2022).", "limits": "There is no silicon channel, gate metal or fixed charge, and the layer was put at the interface by hand. The potentials have no explicit long-range electrostatics. PET-MAD's energies favour large dipoles more than r²SCAN's do, so it probably exaggerates differences between layers. The slab's free faces can set its gap. The melt's height is fixed by an assumed volume for each oxide, which the added thickness mostly repeats.", "note": "This is one small glass. Its step scatters from glass to glass by 0.6 to 1.2 V, depending on the layer, so only the mean of many is a prediction. A state's shares are as the DFT code divides it among the atoms, and another division would give other shares.", "zero_of_the_shifts": "The blank only adds HfO₂ to HfO₂, which should shift nothing, yet its vacuum step lies 0.26 ± 0.05 V from that of the stack with no layer, for an unknown cause. So the zero of these shifts is unsure by about that much, and those from the blank were mostly more negative than the measured ones.", "threshold_shift_of_all_cells_V": {"mean": 0.101, "standard_error": 0.066, "cells": 125, "mean_from_the_stack_with_no_layer": 0.368}, "r2SCAN": {"vacuum_step_hafnia_less_silica_eV": -1.735, "slab_gap_eV": 4.063, "highest_filled_state_shares": {"O": 0.95, "Si": 0.02, "Hf": 0.01, "Ta": 0.01, "Al": 0.01}, "lowest_empty_state_shares": {"O": 0.4, "Si": 0.0, "Hf": 0.6, "Ta": 0.0, "Al": 0.0}, "threshold_shift_V": 0.075, "largest_force_left_eV_per_angstrom": 0.067, "dopants": {"Al": {"effective_coordination_number": 4.36, "oxygen_bond_angstrom": 1.812, "share_of_its_oxygens_on_Si": 0.44, "share_of_its_oxygens_on_Hf": 0.56}, "Ta": {"effective_coordination_number": 4.38, "oxygen_bond_angstrom": 1.897, "share_of_its_oxygens_on_Si": 0.28, "share_of_its_oxygens_on_Hf": 0.67}}, "Si_O_Si_bridges": 42, "oxygens_on_one_Si": 12, "O_O_bonds": 0}, "structure_from_the_learned_potentials": {"cell_angstrom": [10.5, 10.5, 29.0], "elements": "O O O O O O Si O O O O Si O Si O O O O O O Si Si O O O Si O O Si Si O O Si O O O Si Si O O O Si O Si O Si O O O O O Si Si Si O O Si Si O Si O Si O Si O O O Si O O O Si O Hf Hf O O Hf O Hf Hf O O Hf O O Hf O O O O O Hf Hf Hf O O O O O O Hf O Hf O O O Hf O Hf O Hf Hf Hf O O Hf O O O O O O Hf O O O O O O O O Hf O O O Hf Hf O O Hf Hf O O O O O O Ta Ta O Al O O O O O O O O Al Al O O Ta Al O Ta", "tags": "011100101001001010101011100101000010110010110100011001110010010011011101122211221122222221111111222122221222111221111121211112221121122121222111111111111111111111111111", "positions_angstrom": [[5.513, 0.102, 5.47], [10.059, 0.7, 9.917], [10.413, 6.4, 12.242], [6.187, 7.019, 10.166], [1.048, 9.253, 6.233], [4.401, 6.578, 8.358], [4.36, 3.346, 9.616], [0.268, 1.223, 5.429], [4.766, 0.148, 12.255], [9.171, 1.807, 7.415], [7.974, 6.078, 5.3], [5.112, 4.694, 12.38], [6.774, 4.021, 6.279], [9.333, 6.546, 8.042], [7.55, 0.444, 12.224], [2.059, 8.61, 8.547], [9.248, 8.668, 11.392], [5.366, 3.629, 8.36], [9.538, 6.692, 9.65], [2.837, 3.448, 8.92], [5.056, 7.711, 9.274], [8.251, 4.642, 6.079], [4.74, 4.403, 10.827], [7.701, 6.326, 12.13], [6.581, 4.159, 13.01], [6.03, 10.327, 8.484], [4.247, 4.987, 6.316], [6.27, 0.002, 10.046], [10.263, 1.562, 8.567], [2.344, 8.735, 10.111], [8.074, 7.434, 7.488], [4.642, 2.486, 6.061], [9.298, 1.867, 5.795], [9.106, 3.44, 5.357], [9.247, 4.199, 12.519], [2.879, 0.58, 5.969], [6.244, 10.248, 11.668], [9.428, 9.267, 15.416], [4.71, 0.629, 7.943], [7.489, 8.835, 5.374], [9.084, 8.285, 16.666], [4.408, 0.924, 6.353], [1.224, 7.854, 10.792], [0.234, 4.824, 12.184], [7.22, 0.104, 7.43], [8.0, 5.066, 13.11], [5.75, 8.758, 8.247], [9.016, 5.047, 7.468], [2.831, 7.26, 6.413], [1.594, 2.08, 10.939], [2.121, 10.27, 10.774], [1.318, 0.357, 6.349], [1.547, 7.996, 7.14], [1.484, 3.363, 9.858], [4.175, 3.918, 13.469], [1.017, 4.613, 10.756], [7.268, 7.373, 6.054], [4.265, 6.544, 6.736], [6.336, 8.68, 12.13], [5.257, 3.793, 6.748], [1.049, 0.831, 7.886], [6.356, 7.138, 11.766], [5.643, 7.14, 6.094], [7.098, 10.354, 5.818], [4.313, 1.961, 10.403], [3.918, 8.379, 10.265], [0.276, 7.023, 7.422], [0.676, 0.684, 11.117], [5.152, 6.307, 12.512], [0.21, 3.063, 8.942], [8.124, 0.929, 5.157], [10.149, 7.435, 10.999], [2.324, 4.786, 20.241], [0.504, 1.899, 23.413], [0.505, 7.154, 23.411], [5.757, 3.052, 23.834], [2.129, 7.396, 19.695], [5.364, 3.545, 18.532], [9.258, 8.303, 23.836], [9.255, 9.739, 22.307], [2.41, 8.856, 18.113], [0.408, 9.618, 18.326], [2.25, 8.301, 23.837], [7.504, 7.155, 23.416], [7.504, 0.65, 21.826], [4.004, 0.649, 21.824], [2.255, 4.488, 22.314], [5.755, 8.303, 23.843], [9.255, 5.861, 23.784], [5.795, 4.759, 20.104], [4.035, 7.58, 18.115], [8.491, 9.2, 14.135], [5.711, 8.667, 18.299], [3.733, 10.494, 14.255], [7.547, 0.788, 19.743], [9.176, 9.937, 20.133], [7.508, 3.376, 22.02], [4.005, 5.901, 21.829], [0.508, 5.892, 21.831], [1.281, 3.813, 15.98], [0.506, 3.366, 22.022], [4.004, 7.152, 23.415], [5.752, 0.612, 23.781], [2.254, 9.736, 22.306], [5.921, 2.03, 19.784], [0.504, 8.616, 22.013], [2.257, 5.859, 23.786], [5.756, 4.492, 22.31], [9.19, 1.965, 19.783], [4.189, 0.778, 19.732], [7.359, 0.38, 17.8], [5.754, 9.74, 22.312], [9.258, 4.49, 22.313], [7.609, 6.39, 19.713], [5.717, 7.243, 19.857], [7.424, 5.568, 17.871], [2.226, 3.635, 17.759], [5.819, 9.987, 20.153], [2.253, 3.048, 23.842], [4.174, 10.088, 18.17], [4.005, 3.374, 22.025], [0.542, 4.723, 18.269], [2.302, 10.312, 20.06], [3.912, 6.224, 19.678], [6.305, 2.744, 16.994], [9.254, 0.609, 23.78], [4.005, 8.623, 22.026], [0.504, 0.642, 21.828], [2.609, 6.131, 14.847], [9.262, 4.696, 20.126], [7.504, 5.902, 21.832], [3.656, 2.398, 18.677], [5.624, 3.037, 15.029], [9.255, 3.051, 23.839], [5.753, 5.861, 23.784], [5.153, 1.133, 14.938], [7.505, 1.906, 23.409], [0.647, 6.002, 19.769], [7.504, 8.623, 22.025], [2.253, 0.607, 23.778], [4.004, 1.902, 23.41], [0.378, 0.617, 19.694], [2.782, 9.596, 16.031], [6.22, 7.849, 16.451], [7.588, 2.429, 14.869], [7.615, 8.274, 18.818], [2.698, 1.213, 13.196], [10.45, 0.346, 12.46], [8.105, 1.676, 16.474], [2.499, 4.313, 14.683], [3.692, 3.366, 15.962], [9.326, 8.652, 18.429], [5.813, 5.123, 15.653], [3.858, 4.9, 18.144], [1.274, 4.207, 13.239], [9.6, 7.211, 19.459], [8.207, 5.696, 14.607], [1.618, 7.485, 16.929], [9.035, 2.966, 17.36], [9.389, 0.337, 15.961], [8.921, 9.917, 12.593], [3.381, 1.096, 11.567], [3.18, 8.618, 13.737], [0.941, 2.283, 18.716], [7.115, 6.259, 16.134], [9.862, 3.411, 18.874], [0.39, 8.797, 14.772], [2.035, 8.028, 15.136]]}, "structure_after_r2SCAN": {"cell_angstrom": [10.5, 10.5, 29.0], "elements": "O O O O O O Si O O O O Si O Si O O O O O O Si Si O O O Si O O Si Si O O Si O O O Si Si O O O Si O Si O Si O O O O O Si Si Si O O Si Si O Si O Si O Si O O O Si O O O Si O Hf Hf O O Hf O Hf Hf O O Hf O O Hf O O O O O Hf Hf Hf O O O O O O Hf O Hf O O O Hf O Hf O Hf Hf Hf O O Hf O O O O O O Hf O O O O O O O O Hf O O O Hf Hf O O Hf Hf O O O O O O Ta Ta O Al O O O O O O O O Al Al O O Ta Al O Ta", "tags": "011100101001001010101011100101000010110010110100011001110010010011011101122211221122222221111111222122221222111221111121211112221121122121222111111111111111111111111111", "positions_angstrom": [[5.513, 0.102, 5.47], [10.082, 0.691, 9.917], [10.476, 6.365, 12.235], [6.217, 7.012, 10.134], [1.048, 9.253, 6.233], [4.401, 6.578, 8.358], [4.363, 3.338, 9.6], [0.268, 1.223, 5.429], [4.866, 0.134, 12.206], [9.171, 1.807, 7.415], [7.974, 6.078, 5.3], [5.246, 4.664, 12.304], [6.774, 4.021, 6.279], [9.333, 6.546, 8.042], [7.642, 0.404, 12.241], [2.059, 8.61, 8.547], [9.324, 8.656, 11.368], [5.366, 3.629, 8.36], [9.57, 6.665, 9.65], [2.837, 3.448, 8.92], [5.069, 7.705, 9.266], [8.251, 4.642, 6.079], [4.801, 4.407, 10.776], [7.803, 6.302, 12.028], [6.74, 4.123, 12.888], [6.03, 10.327, 8.484], [4.247, 4.987, 6.316], [6.348, 0.005, 10.033], [10.263, 1.562, 8.567], [2.372, 8.727, 10.103], [8.074, 7.434, 7.488], [4.642, 2.486, 6.061], [9.298, 1.867, 5.795], [9.106, 3.44, 5.357], [9.363, 4.124, 12.31], [2.879, 0.58, 5.969], [6.346, 10.224, 11.646], [9.926, 9.37, 15.304], [4.71, 0.629, 7.943], [7.489, 8.835, 5.374], [9.743, 8.491, 16.63], [4.408, 0.924, 6.353], [1.284, 7.815, 10.797], [0.348, 4.802, 12.137], [7.22, 0.104, 7.43], [8.168, 5.019, 12.949], [5.75, 8.758, 8.247], [9.016, 5.047, 7.468], [2.831, 7.26, 6.413], [1.627, 2.076, 10.94], [2.162, 10.262, 10.77], [1.318, 0.357, 6.349], [1.547, 7.996, 7.14], [1.506, 3.348, 9.852], [4.361, 3.839, 13.378], [1.154, 4.641, 10.728], [7.268, 7.373, 6.054], [4.265, 6.544, 6.736], [6.443, 8.654, 12.113], [5.257, 3.793, 6.748], [1.049, 0.831, 7.886], [6.445, 7.119, 11.723], [5.643, 7.14, 6.094], [7.098, 10.354, 5.818], [4.331, 1.959, 10.392], [3.947, 8.383, 10.263], [0.276, 7.023, 7.422], [0.719, 0.682, 11.094], [5.276, 6.269, 12.495], [0.206, 3.058, 8.973], [8.124, 0.929, 5.157], [10.204, 7.403, 10.99], [2.988, 4.908, 20.034], [1.207, 2.037, 23.222], [1.207, 7.292, 23.22], [6.46, 3.19, 23.644], [2.79, 7.543, 19.592], [6.082, 3.765, 18.376], [9.961, 8.441, 23.645], [9.958, 9.877, 22.116], [3.059, 9.048, 17.988], [1.065, 9.754, 18.21], [2.952, 8.439, 23.646], [8.207, 7.293, 23.225], [8.207, 0.788, 21.636], [4.706, 0.787, 21.634], [2.957, 4.626, 22.124], [6.458, 8.441, 23.653], [9.958, 5.999, 23.594], [6.521, 4.908, 19.983], [4.669, 7.774, 17.965], [8.842, 9.182, 14.154], [6.375, 8.816, 18.124], [4.0, 10.536, 14.248], [8.216, 0.94, 19.555], [9.831, 10.053, 19.94], [8.211, 3.514, 21.829], [4.707, 6.039, 21.638], [1.21, 6.03, 21.641], [1.688, 3.6, 15.945], [1.209, 3.504, 21.831], [4.707, 7.29, 23.225], [6.454, 0.75, 23.59], [2.956, 9.874, 22.115], [6.635, 2.199, 19.582], [1.207, 8.754, 21.822], [2.96, 5.997, 23.595], [6.459, 4.63, 22.119], [9.869, 2.086, 19.582], [4.892, 0.948, 19.534], [7.985, 0.49, 17.614], [6.457, 9.878, 22.121], [9.961, 4.628, 22.122], [8.217, 6.479, 19.536], [6.353, 7.385, 19.691], [7.826, 5.516, 17.729], [2.911, 3.756, 17.637], [6.507, 10.137, 19.962], [2.955, 3.186, 23.652], [4.861, 10.275, 17.959], [4.708, 3.512, 21.834], [1.195, 4.864, 18.061], [3.006, 10.467, 19.857], [4.544, 6.404, 19.513], [6.807, 2.789, 16.805], [9.956, 0.747, 23.589], [4.708, 8.761, 21.836], [1.207, 0.78, 21.637], [2.711, 6.038, 14.738], [9.958, 4.788, 19.931], [8.206, 6.04, 21.641], [4.354, 2.603, 18.579], [5.987, 3.041, 14.909], [9.958, 3.189, 23.649], [6.455, 5.999, 23.593], [5.461, 1.169, 14.839], [8.208, 2.043, 23.218], [1.304, 6.142, 19.565], [8.206, 8.761, 21.834], [2.956, 0.745, 23.587], [4.706, 2.039, 23.22], [1.053, 0.766, 19.524], [3.114, 9.716, 15.987], [6.818, 7.895, 16.294], [7.984, 2.497, 14.67], [8.247, 8.357, 18.674], [2.858, 1.226, 13.23], [10.535, 0.351, 12.455], [8.644, 1.803, 16.26], [2.7, 4.204, 14.559], [4.1, 3.469, 15.879], [9.966, 8.805, 18.368], [6.112, 5.184, 15.514], [4.562, 5.077, 17.993], [1.346, 4.166, 13.219], [10.228, 7.315, 19.331], [8.513, 5.605, 14.436], [2.207, 7.542, 16.936], [9.574, 3.086, 17.179], [9.928, 0.488, 15.696], [9.036, 9.898, 12.578], [3.447, 1.075, 11.571], [3.701, 8.56, 13.851], [1.613, 2.421, 18.569], [7.494, 6.214, 15.977], [10.527, 3.529, 18.641], [0.843, 8.806, 14.607], [2.424, 7.982, 15.112]]}, "run_times": ["melt and quench of 2 cells with the learned potential PET-MAD, 64 runs (168 atoms): 2,241 to 5,120 s each on 4 vCPUs (AMD EPYC, Intel Xeon).", "r²SCAN relaxation, 128 runs (168 atoms): 85 to 1,260 s each on 16 vCPUs (AMD EPYC, Intel Xeon).", "HSE06 single point, 3 runs (168 atoms): 426 to 1,190 s each on 16 vCPUs (AMD EPYC, Intel Xeon)."]}